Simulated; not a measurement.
{"formula": "Hf3Cu2Ge3", "space_group": "Cmcm", "property": "Bader charges", "method": {"name": "r²SCAN, with Bader's analysis of the density", "program": "our DFT code", "known_error": "In our tests on over 100 crystals, our DFT code's and VASP's mean charges of an element differed by 0.01 e in the median, and by about 0.3 e at most, in perchlorates, where our DFT code's match a calculation with all the electrons."}, "notes": ["Sites are numbered by element in the order of the structure's list, and are given only where an element's atoms differ by 0.05 e or more.", "A Bader charge is not an oxidation state: in a salt it's usually smaller, and in an alloy it also counts how the atoms share the space.", "Our own script averages the atoms' charges, and gives any maximum of the density on a bond between two like atoms of a non-metal or metalloid to those atoms.", "Electrons between the atoms, as in an electride, count as an atom's unless the density has a maximum there.", "The values leave out spin–orbit coupling."], "structure": {"cell": {"a": 3.861, "b": 10.12, "c": 13.391}, "sites": [["Hf", "4c", 0, 0.1358, 0.25], ["Hf", "8f", 0, 0.4357, 0.1164], ["Cu", "8f", 0, 0.2757, 0.6009], ["Ge", "4c", 0, 0.855, 0.25], ["Ge", "8f", 0, 0.1164, 0.0405]], "relaxed_in": "r²SCAN", "starting_structure": "a calculated one from the Alexandria database"}, "values": {"mean_charges_e": {"Hf": 1.41, "Cu": -0.51, "Ge": -1.07}, "charges_of_unlike_sites_e": {"Ge1": -1.42, "Ge2": -0.89}, "mean_basin_volumes_Å3": {"Hf": 15.2, "Cu": 13.9, "Ge": 19.1}}, "ground_state": {"method": "r²SCAN", "program": "our DFT code", "energy_above_hull_meV_per_atom": 27, "magnetic_order": "none"}, "run_times": {"this_property": ["Our DFT code, r²SCAN single point with Bader charges (16 atoms, 450 k-points): 44 s on 16 vCPUs (Intel Xeon)."]}}